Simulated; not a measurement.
{"formula": "RbCuZrS3", "space_group": "Cmcm", "property": "the band gap in LAK, TASK, mTASK or HLE17, semilocal stand-ins for a hybrid", "method": {"name": "a meta-GGA made for gaps, starting from the crystal as relaxed in r²SCAN", "program": "VASP 6.6.1", "settings": {"functional": "mTASK"}, "run_in": "mTASK", "in_general": "Each meta-GGA is self-consistent on the ground state's structure and magnetic order, without spin–orbit coupling. Against measured gaps, our mean signed errors for s–p semiconductors and for insulators over 4.5 eV were: TASK +0.1 and −0.5 eV, mTASK +0.4 and +0.5, LAK −0.2 and −2.4, HLE17 −0.3 and −1.7, and r²SCAN −0.6 and −2.5. All were low for oxides with empty d shells, and TASK averaged −0.7 in oxides and fluorides. VASP gives the levels, and our own scripts find the band edges. Any check in GPAW calls Libxc through a wrapper of our own for LAK and HLE17, and makes some of its PAW files afresh."}, "values": {"band_gap_in_mTASK_in_eV": 1.31, "excess_of_the_least_direct_gap_over_the_band_gap_in_mTASK_in_eV": 0}, "structure": {"cell": {"a": 3.767, "b": 14.742, "c": 9.83}, "sites": [["Rb", "4c", 0, 0.2571, 0.25], ["Cu", "4c", 0, 0.5345, 0.25], ["Zr", "4a", 0, 0, 0], ["S", "4c", 0, 0.9416, 0.25], ["S", "8f", 0, 0.3841, 0.553]], "relaxed_in": "r²SCAN", "starting_structure": "a calculated one from the Alexandria database"}, "notes_on_the_results": {"notes": ["Band gap in mTASK, by VASP, on the structure that r²SCAN gave: 1.31 eV, direct, at Γ.", "Band gap in r²SCAN itself, by our DFT code in the ground state: 0.85 eV, direct, at Γ."]}, "run_times": {"this_calculation": ["VASP, mTASK ground state and band-edge search (12 atoms, 80 k-points): 9.2 min on 16 vCPUs (AMD EPYC)."]}}